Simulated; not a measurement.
{"formula": "Nb10Mo", "space_group": "C2/m", "property": "optical response and colour of a metal", "method": {"name": "r²SCAN", "program": "dft", "known_error": "In our tests on 21 metals, its reflectance near 633 nm missed the measured one by 4 percentage points in the median, but by 19 to 28 in copper, TiN and AuAl₂, and in an earlier test by 38 in VN."}, "notes": ["The spectrum is that of independent particles, without local fields or spin–orbit coupling. The free electrons' damping isn't calculated, but taken as 0.1 eV. The transitions between bands are smeared by 0.1 eV, and their lifetimes, which would smooth peaks and dips, are left out.", "A reflectance is a flat surface's at normal incidence, and the colour is that of its mirror reflection in daylight. They and ε are means over polarisations. The film is free-standing and has that mean ε, and the sunlight is AM1.5G. The sphere is far smaller than the wavelength, and a value for a range is a mean over photon energy.", "The lowest plasmon is taken as the first energy at which ε₁ rises through zero with an ε₂ under 2, or under 5 if that zero is sharp. The strongest peak of energy loss can lie far higher. Over 8 eV ε₁ often grazes zero, so the plasmon can be many eV wide, and another zero could have counted. Its energy hasn't been tested against measurement."], "values": {"unscreened_plasma_energy_of_free_electrons_eV": 6.59, "least_unscreened_plasma_energy_over_polarisations_eV": 6.4, "polarisation_of_plasmon_and_onset": "none, as they are those of the mean ε", "lowest_plasmon_eV": 10.76, "interband_onset_eV": null, "reflectance_percent": {"450 nm": 58, "550 nm": 57, "633 nm": 59, "650 nm": 59}, "permittivity_at_633_nm": {"ε1": -3.8, "ε2": 22}, "interband_ε2": {"0.5 eV": 86, "0.75 eV": 25, "1 eV": 14, "1.25 eV": 15, "1.5 eV": 18, "2 eV": 22, "3 eV": 19, "5 eV": 20}, "plasmonic_quality_−ε1/ε2_at_633_nm": 0.17, "colour_CIELAB": {"L*": 80, "a*": 2, "b*": 0, "C*": 2}, "sunlight_absorbed_by_an_opaque_piece_percent": 30, "daylight_through_a_10_nm_film_percent": 19, "width_of_hyperbolic_range_eV": 0.0, "absorption_of_a_small_sphere_in_water_um2_per_um3": {"400 to 700 nm": 12, "700 to 1350 nm": 4.4}, "mean_interband_ε2_from_800_to_2500_nm": 24}, "structure": {"cell": {"a": 13.439, "b": 4.707, "c": 7.079, "beta": 119.21}, "sites": [["Nb", "4i", 0.0896, 0, 0.4439], ["Nb", "4i", 0.1792, 0, 0.9113], ["Nb", "4i", 0.2741, 0, 0.3651], ["Nb", "4i", 0.3661, 0, 0.8213], ["Nb", "4i", 0.4525, 0, 0.273], ["Mo", "2a", 0, 0, 0]], "relaxed_in": "r²SCAN", "starting_structure": "a guess, made by putting other elements into another crystal's structure, and relaxing or resizing it with learned potentials"}, "ground_state": {"method": "r²SCAN", "program": "dft", "energy_above_hull_meV_per_atom": 5, "magnetic_order": "none"}, "notes_on_the_results": {"notes": ["The free electrons' plasma energy is 6.59 eV (6.7 at 57° from a, 6.6 along b and 6.4 at 28° from c). The mean ε₁ first rises through zero at 3.77 eV, but with an ε₂ of 15 that is too damped to count as a plasmon. The lowest zero that is sharp, or has little loss, is the plasmon at 10.76 eV.", "Up to 8 eV, the mean ε₂ of the transitions between bands has local peaks of 23 at 2.6 eV and 25 at 4.7 eV. It is already over 1 at 0.3 eV, the lowest energy that is looked at, so no onset is given. A clear window, in which it stays under 1 just above the plasmon, is looked for only where the plasmon lies under 5 eV.", "Between 0.5 and 5 eV, a small sphere of it in water absorbs with its most prominent peak at 4.04 eV, where its cross-section for each volume is 25 μm² per μm³ and ε is 0.36 + 16i for the polarisation that absorbs most. The sphere's plasmon needs ε₁ near −3.5 and a small ε₂.", "From 3.69 eV to 3.98 eV, ε₁ is negative for one polarisation and positive for another, and that is the widest of several such stretches. But to count as hyperbolic it has to be larger in size than ε₂ in both, and no such range is 0.05 eV wide. Within that stretch it comes nearest at 3.78 eV, where ε is −0.36 + 16i at 27° from c and 0.38 + 15i along b."]}, "run_times": {"this_property": ["r²SCAN single point with independent-particle optics (11 atoms, 300 k-points, 113 empty bands): 33 min on 16 vCPUs (Intel Xeon)."]}}